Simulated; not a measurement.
{"step": "SiF2CH3* → SiFCH3* + F*", "face": "Ru(0001)", "about": "Part of a network of reactions for the thermal atomic layer deposition of Ru on itself. The slab was cut from the crystal at rev-vdW-DF2's lattice (a = 2.711, c = 4.276 Å), and is 6.4 Å thick, with its lowest 50% of atoms held. In rev-vdW-DF2's tests of this slab with Cl, CO and an adatom, a finer k-mesh than the energies' moved an energy of adsorption by up to 0.01 eV (0.5%), a wider cell (where the site was the same) by 0.01 eV (0.6%), and more held layers by 0.07 eV (3.3%), where the percentages are of those energies' mean size.", "method": "Plane-wave PAW DFT in our DFT code. rev-vdW-DF2 made the structures and vibrations, from starts that learned potentials proposed, and r²SCAN+rVV10, optB88-vdW and RPBE are single points on those structures. optB88-vdW is close kin to rev-vdW-DF2, so their agreement shows little, and RPBE has no dispersion, so it binds large fragments too weakly. A star marks what is adsorbed. Each fragment is alone in its cell on a clean face, where a film that grows is crowded and rough. Energies are electronic, with no zero-point energy unless they say so. The slab is Ru64, with its lowest 32 atoms held, in a cell of 1.02 nm² by 25 Å, with a dipole correction. Its k-mesh is 2×2 shifted for structures and 3×3 shifted for energies, which are extrapolated from a Gaussian smearing of 0.2 eV. Each energy had a search for lower electronic states. rev-vdW-DF2's also tested for a magnet, and the other methods have spin only where it found one. Wavenumbers are with the slab held still, so by the reduced mass the stretch of a bond to one of its atoms is too low, by up to about half where that atom is much the lighter. Reactants and products are each at their lowest found, and apart, from runs that aren't among those timed here. Atoms count as bonded within 1.22 times the sum of their covalent radii plus 0.1 Å, and hollows of different stacking aren't told apart.", "search": "The learned potential PET-MAD began 18 scans and 40 guesses with the bonds half made, and refined the lowest, which it also tried at 24 other places. Another learned potential climbed from 32 copies of the lowest tops. DFT tried 4 of the lowest paths, and a lower one may exist. Moves between sites and conformers are taken to be faster than the step. One calculator jumped between all these structures, which is the likely cause of any warning on its trajectory's energy.", "known_errors": ["Against 15 barriers of small molecules on Ru, Rh, Ir and NiAl, derived from measurements (three are those of functionals that match molecular beams, one of them RPBE), the mean absolute error was 0.41 eV (46% of the mean size) in rev-vdW-DF2, 0.50 (55%) in r²SCAN+rVV10, 0.35 (39%) in optB88-vdW and 0.16 (18%) in RPBE. On average rev-vdW-DF2 put the 7 from the gas 0.56 eV (77%) too low, the 5 splittings on the surface 0.29 eV (31%) too low and the 3 recombinations 0.28 eV (22%) too high. In rev-vdW-DF2, 29 differences between them of over 0.2 eV (0.87 on average) were 58% off, and 86% had the right sign. So rev-vdW-DF2 missed our pass mark (0.2 eV and 25%, with differences under 50% off and 85% right in sign). RPBE met it. Trends between faces are barely tested. No measured case had a halogen, a precursor or a large ligand, or was on Mo or a silicide.", "A random 162 steps were searched again on PET-MAD alone, about three times as hard and from another seed. In rev-vdW-DF2 its top was over 0.1 eV lower (about 14% of a typical barrier) in 24, and that much higher in 11. Only 10 of the lower ones were converged saddles that lead to the products, and those were at most 0.5 eV lower.", "As a test of the program alone, VASP made r²SCAN+rVV10 single points on the same structures for 1099 steps of smaller fragments without spin. Its barriers differed from our DFT code's by a mean 0.004 eV (0.6% of their mean size), and by at most 0.03."], "outcome": "The top is a saddle that was converged on DFT's forces, with a negative curvature along its mode. DFT relaxations from its two sides gave the structures before and after it. Those could stop at 0.05 eV/Å, so either may be a shelf and no true minimum.", "top_above_the_reactants_eV": {"rev-vdW-DF2": 1.01, "r²SCAN+rVV10": 1.08, "optB88-vdW": 1.04, "RPBE": 1.05, "range": "0.07 eV, 7% of their mean size (0.07 eV without RPBE)"}, "reaction_energy_eV": {"rev-vdW-DF2": 0.69, "r²SCAN+rVV10": 0.71, "optB88-vdW": 0.73, "RPBE": 0.73, "range": "0.04 eV, 6% of their mean size (0.04 eV without RPBE)", "signs": "agree"}, "rates": {"about": "By transition-state theory, at kT/h over the highest in free energy of the top and the two sides, with no tunnelling, diffusion or count of equivalent paths. Where two fragments meet, a constant is per site, and is to be multiplied by both coverages. The adsorbate's atoms vibrate harmonically on a rigid slab, with imaginary modes and those under 50 cm⁻¹ raised to that, which understates the entropy of what is loosely bound.", "°C": [200, 300, 400], "forward": {"rev-vdW-DF2_zero_point_change_to_the_top_eV": -0.04, "rev-vdW-DF2_prefactor_over_the_top_at_300_°C_per_s": "1.1e+13", "log10_rate_constant_per_s": {"rev-vdW-DF2": [2.6, 4.5, 5.8], "r²SCAN+rVV10": [1.9, 3.9, 5.3], "optB88-vdW": [2.4, 4.3, 5.6], "RPBE": [2.2, 4.1, 5.5], "range": [0.7, 0.6, 0.5], "range_without_RPBE": [0.7, 0.6, 0.5]}}, "backward": {"rev-vdW-DF2_zero_point_change_to_the_top_eV": 0.0, "rev-vdW-DF2_prefactor_over_the_top_at_300_°C_per_s": "4.5e+12", "log10_rate_constant_per_s": {"rev-vdW-DF2": [9.2, 9.8, 10.2], "r²SCAN+rVV10": [8.7, 9.4, 9.9], "optB88-vdW": [9.4, 10.0, 10.4], "RPBE": [9.2, 9.8, 10.3], "range": [0.7, 0.6, 0.5], "range_without_RPBE": [0.7, 0.6, 0.5]}}}, "in_rev-vdW-DF2": {"apart": {"SiF2CH3*": "Si to 3 Ru", "SiFCH3*": "Si to 3 Ru", "F*": "F to 3 Ru"}, "along_the_path": {"before": {"eV_against_the_top_on_the_structures_mesh": -1.03, "parting_Si5–F7_Å": 1.67, "bonded": "Si to 3 Ru"}, "top": {"eV_against_the_top_on_the_structures_mesh": 0.0, "parting_Si5–F7_Å": 2.47, "bonded": "Si to 3 Ru; F to 1 Ru"}, "after": {"eV_against_the_top_on_the_structures_mesh": -0.2, "parting_Si5–F7_Å": 3.19, "bonded": "Si to 3 Ru; F to 3 Ru"}}, "at_the_top": {"bonds_to_the_slab_Å": {"Si5–Ru(s)": [2.34, 2.51, 2.97], "F7–Ru(s)": [2.08]}, "own_bonds_Å": {"C1–H2": 1.1, "C1–H3": 1.1, "C1–H4": 1.1, "C1–Si5": 1.86, "Si5–F6": 1.64}, "bader_charge_e": -0.25, "bader_charges_e": {"C1": -0.72, "H2": 0.03, "H3": 0.03, "H4": 0.05, "Si5": 1.89, "F6": -0.86, "F7": -0.66}, "work_function_eV": {"clean": 5.3, "with_it": 5.16}, "d_band_centre_of_the_bonded_atoms_when_clean_eV": -1.46, "largest_move_of_a_slab_atom_Å": 0.11, "wavenumbers_cm-1": "173i 29 63 98 107 124 136 182 196 320 399 686 723 738 786 1219 1382 1388 2937 3017 3036", "structure_Å": "C1 0.00 0.00 3.49; H2 -0.34 -0.87 4.07; H3 -0.88 0.57 3.16; H4 0.64 0.64 4.11; Si5 0.96 -0.61 2.01; F6 2.36 -1.19 2.66; F7 1.99 1.64 1.95; Ru(s) 1.56 0.86 0.07; Ru(s) 2.94 -1.58 0.01; Ru(s) 0.17 -1.59 0.03"}}, "run_times": ["a search for a fragment's poses with the learned potential PET-MAD (71 atoms): 355 s on 16 vCPUs (AMD EPYC).", "a search for a step's saddles with the learned potential PET-MAD (71 atoms): 413 s on 16 vCPUs (AMD EPYC).", "rev-vdW-DF2 search for a saddle and its ends in our DFT code, with the learned potential PET-MAD choosing the steps, 2 runs (71 atoms): 299 to 982 s each on 16 vCPUs (AMD EPYC, Intel Xeon).", "rev-vdW-DF2 relaxation of a slab in our DFT code (64 atoms): 29 s on 16 vCPUs (AMD EPYC).", "rev-vdW-DF2 single point on a slab in our DFT code, with a search for lower electronic states, 3 runs (64 to 71 atoms): 18 to 1,049 s each on 16 vCPUs (AMD EPYC, Intel Xeon).", "r²SCAN+rVV10 single point on a slab in our DFT code, with a search for lower electronic states, 2 runs (64 to 71 atoms): 115 to 371 s each on 16 vCPUs (AMD EPYC, Intel Xeon).", "optB88-vdW single point on a slab in our DFT code, with a search for lower electronic states, 2 runs (64 to 71 atoms): 35 to 56 s each on 16 vCPUs (AMD EPYC).", "RPBE single point on a slab in our DFT code, with a search for lower electronic states, 2 runs (64 to 71 atoms): 31 to 211 s each on 16 vCPUs (AMD EPYC, Intel Xeon).", "searches for saddles and their ends with a learned potential, and not DFT (71 atoms): 14 s on one shared H100.", "rev-vdW-DF2 force constants of an adsorbate by finite differences in our DFT code, 2 runs (71 atoms): 359 to 489 s each on 16 vCPUs (AMD EPYC, Intel Xeon)."]}